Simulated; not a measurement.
{"formula": "In2Si2O7", "space_group": "Fd-3m", "property": "orbital make-up of the electronic states", "method": {"name": "r²SCAN, with Löwdin's projections of the states", "program": "our DFT code", "known_error": "In our tests on 61 crystals, our DFT code and VASP agreed within 0.05 eV on a centre and 1 point on a share nine times in ten, but another choice of orbitals often changes a share by 10 to 60% of itself, and typically moves a centre by 0.1 eV, or by 0.3 for an early metal's d and 0.7 for a metal's p."}, "notes": ["Our DFT code projects the states on free atoms' orbitals, made orthogonal by Löwdin's method, and our own script averages over energy, so counts and shares are approximate.", "A shell's centre is the mean energy of the middle 80% of its filled states, over all its element's atoms, and its marks are the means around their 10% and 90% points. Its count includes its share of the bonds, so a formally empty shell has one too.", "What a shell has below the lowest energy that is counted, as in the 2s bands of N, O and F, is left out, so its count can be short.", "Energies are from the valence-band top, and states are counted down to −12 eV, or −17 for In 5s. A shell may have gaps between its marks, so its centre is a mean and needn't be a level. Weight in a distant band can pull a mark far out, and the centre too.", "The shares of the highest filled and the lowest empty state are means over any states that are degenerate with them. Those within 0.3 eV can differ, since a flatter band nearby can outweigh that state.", "The rest of the states lies in shells that aren't named, such as most elements' outer s, or in no orbital, as between the atoms.", "These states are calculated without spin–orbit coupling, which would split In 5p.", "The remaining notes are on the crystal's structure and ground state.", "A real form can lie above another if it is made at high pressure or temperature. DFT can also misrank two forms, as r²SCAN puts rutile above anatase, and hcp Co above bcc.", "The gap in r²SCAN is typically 20 to 30% too narrow, by our tests."], "caution": "The crystal's structure or ground state is in some doubt; see the notes after the results.", "structure": {"origin_choice": 2, "cell": {"a": 9.432}, "sites": [["In", "16c", 0, 0, 0], ["Si", "16d", 0.5, 0.5, 0.5], ["O", "8a", 0.125, 0.125, 0.125], ["O", "48f", 0.4289, 0.125, 0.125]], "relaxed_in": "r²SCAN", "starting_structure": "a measured one from the Crystallography Open Database"}, "values": {"filled_shells": {"In 5s": {"electrons_per_atom": 0.5, "centre_eV": -5.89, "lower_mark_eV": -7.0, "upper_mark_eV": -3.7}, "In 5p": {"electrons_per_atom": 0.7, "centre_eV": -3.99, "lower_mark_eV": -5.9, "upper_mark_eV": -1.7}, "Si 3p": {"electrons_per_atom": 0.9, "centre_eV": -5.15, "lower_mark_eV": -7.3, "upper_mark_eV": -2.4}, "O 2p": {"electrons_per_atom": 5.0, "centre_eV": -3.14, "lower_mark_eV": -6.5, "upper_mark_eV": -0.6}}, "shares_within_0.3_eV_of_the_valence_band_top_percent": {"O 2p": 98, "the rest": 2}, "shares_within_0.3_eV_of_the_conduction_band_bottom_percent": {"In 5s": 57, "O 2p": 13, "In 5p": 2, "the rest": 28}, "shares_of_the_highest_filled_state_percent": {"O 2p": 99, "the rest": 1}, "shares_of_the_lowest_empty_state_percent": {"In 5s": 61, "O 2p": 9, "the rest": 30}}, "ground_state": {"method": "r²SCAN", "program": "our DFT code", "energy_above_hull_meV_per_atom": 113, "magnetic_order": "none"}, "notes_on_the_results": {"notes": ["The remaining notes are on the crystal's structure and ground state.", "The crystal lies 113 meV per atom above another structure of this formula, a measured one (COD 8101227) in space group C2/m."]}, "run_times": {"this_property": ["Our DFT code, r²SCAN single point with density of states (22 atoms, 5×5×5 k-mesh, 10×10×10 k-mesh for the density of states): 6 s on 16 vCPUs (AMD EPYC)."]}}